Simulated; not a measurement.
{"formula": "Na2CeHfSe4", "space_group": "P2/m", "property": "plasma frequency and Fermi velocity", "method": {"name": "r²SCAN+rVV10", "program": "The DFT code and BoltzTraP2 26.3.1", "known_error": "In our tests on 28 metals, its plasma frequencies missed the measured ones by 13% in the median and were mostly too high, most of all in the magnets Fe and FeSn, at 1.7 and 2.6 times the measured."}, "notes": ["BoltzTraP2 interpolated the bands from 383 irreducible k-points. The sums over the Fermi surface are at 300 K, without spin–orbit coupling. The plasma frequency is Drude's, unscreened. All electrons are taken to have one mean free path λ, which isn't calculated. Correlations that make electrons heavier are left out.", "These are the figures of the magnetic order that is given, and can change much with that order.", "Where Ce's 4f states lie at the Fermi level, their correlation can make the real velocity and plasma frequency far lower.", "The remaining notes are on the crystal's structure and ground state.", "r²SCAN leaves the 4f electron of trivalent Ce at the Fermi level, which can make an insulator a metal. A partly filled 4f shell has several states in r²SCAN, and a calculation can end in one that is up to 0.1 eV per atom above the lowest.", "r²SCAN+rVV10 can give a metal moments that are too large, or that the real one lacks, and can choose the wrong order."], "caution": "The crystal's structure or ground state is in some doubt; see the notes after the results.", "structure": {"cell": {"a": 7.059, "b": 4.002, "c": 7.297, "beta": 108.15}, "sites": [["Na", "1a", 0, 0, 0], ["Na", "1e", 0.5, 0.5, 0], ["Ce", "1f", 0, 0.5, 0.5], ["Hf", "1g", 0.5, 0, 0.5], ["Se", "2m", 0.2711, 0, 0.7392], ["Se", "2n", 0.2782, 0.5, 0.273]], "relaxed_in": "r²SCAN+rVV10", "starting_structure": "a calculated one from the Alexandria database"}, "values": {"plasma_frequency_eV": 2.23, "rms_fermi_velocity_1e5_m_per_s": 3.44, "resistivity_times_mean_free_path_1e-16_ohm_m2": 35.6, "lowest_plasma_frequency_eV": 0.85, "highest_plasma_frequency_eV": 3.14, "resistivity_times_mean_free_path_along_best_axis_1e-16_ohm_m2": 20.1, "resistivity_times_mean_free_path_along_worst_axis_1e-16_ohm_m2": 231}, "ground_state": {"method": "r²SCAN+rVV10", "program": "dft", "energy_above_hull_meV_per_atom": 69, "magnetic_order": "antiferromagnetic", "kind_of_order_is_decided_in_this_method": false}, "notes_on_the_results": {"notes": ["The plasma frequency is 3.14 eV along b, 2.10 at 3° from a and 0.85 at 3° from the normal to the ab plane, with a root mean square of 2.23. On their own k-mesh, these sums have 0.39 states per eV and atom at the Fermi level.", "The resistivity times λ is 20.1 × 10⁻¹⁶ Ω m² along b, 33.0 along a and 231 normal to the ab plane, with a harmonic mean of 35.6.", "The remaining notes are on the crystal's structure and ground state.", "The magnetic order is undecided, since the lowest states are too close to rank with confidence."]}, "run_times": {"this_property": ["r²SCAN+rVV10 single point with band energies, 5 runs (16 atoms, 216 k-points, spin-polarised): from 3.4 min (bands at 64 k-points) to 9.4 min (bands at 383 k-points) on 16 vCPUs (Intel Xeon), summing to 26 min.", "BoltzTraP2, band interpolation and Boltzmann transport, 3 runs (16 atoms, 10 bands): from 2 s (154 irreducible k-points) to 4 s (383 irreducible k-points) on 4 vCPUs (AMD EPYC), summing to 9 s.", "Together these used 7.0 vCPU-hours."]}}